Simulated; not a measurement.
{"material": "amorphous P₀.₇Al₀.₃O₂.₂ on GaN", "family": "amorphous insulators on GaN and silicon carbide", "design": {"channel": "GaN", "host": "P", "guest": "Al", "share": 0.3, "nitrogen": 0}, "what": "one periodic stack of amorphous P₀.₇Al₀.₃O₂.₂ and GaN(0001), with two interfaces", "formula": "Al11Ga120H18N120O88P25", "method": "Quenched from the melt with the learned potential PET-MAD, and partly relaxed in r²SCAN with the channel's inner planes held. The barriers use this stack's line-up, HSE06 edges for the channel, and dielectric-dependent PBE0 edges for the vibrating glass. The channel is two mirrored halves, whose backs are capped with hydrogen and face each other across a gap.", "check_against_measurements": {"summary": "Barriers for holes were compared with 18 photoemission values from three groups, mostly of simple oxides on GaN. A change of insulator within one group's values was 0.63 eV off, against 1.03 eV for predicting no change, but among the metal oxides alone it was hardly better than predicting no change. Barriers for electrons failed the same check (1.6 eV off, no better than no change), and oxynitrides, the interface's own dipole and the other properties are unchecked.", "properties": {"barrier for holes": {"bar": "missed, with an error in a change of 0.63 eV, where 0.5 was allowed and predicting no change gives 1.03", "least_change_taken_as_resolved": "0.65 eV"}}, "failed": {"barrier for electrons": "an error in a change of 1.63 eV, against a bar of 0.50 and 1.60 for predicting no change"}}, "known_limit": "Against 12 measured cases on GaN and SiC, ten of this method's conduction edges were within about 0.8 eV, as often high as low. MgO's was about 3 eV too low, and that of an oxide of Al and Ti 1.5 eV too high. So a change in the barrier for electrons between insulators was no better than predicting none.", "caveats": ["By our own rule, a cell is partly crystallised if its cations' strongest Bragg peak is over half a perfect crystal's. Glassy ones have 0.15 to 0.4 of it, and some lie between.", "The hybrid's gaps of these glasses can miss those of real films by about 2 eV either way. Silica's is 9.9 eV against a measured 8.9 (Afanas'ev and Stesmans, 2000), and MgO's barriers on GaN are 2.3 eV for holes and 0.1 for electrons, against a measured 1.2 and 2.8 (Supardan and colleagues, 2019)."], "quench_ps": 13.8, "partly_crystallised": false, "strongest_bragg_peak_of_the_cations": 0.193, "barriers_ev": {"electrons": 4.381, "holes": 1.609}, "r2scan_gap_at_one_k_point_ev": 1.33, "largest_force_left_ev_angstrom": 0.05, "structure_from_learned_potential": {"lattice_angstrom": [[9.567, 5.524, 0.0], [-9.567, 5.524, 0.0], [0.0, 0.0, 47.51]], "sites_fractional": [["Ga", 0.9944, 0.4993, 0.5937], ["Ga", 0.1827, 0.8416, 0.5925], ["Ga", 0.9966, 0.9904, 0.592], ["Ga", 0.1667, 0.3255, 0.592], ["Ga", 0.3312, 0.6651, 0.5889], ["Ga", 0.3419, 0.1718, 0.5885], ["Ga", 0.5009, 0.5021, 0.5912], ["Ga", 0.6673, 0.8354, 0.5915], ["Ga", 0.518, 0.008, 0.5906], ["Ga", 0.6698, 0.3406, 0.5896], ["Ga", 0.8377, 0.6694, 0.5898], ["Ga", 0.8192, 0.158, 0.5901], ["N", 0.1628, 0.6633, 0.5787], ["N", 0.3484, 0.0085, 0.5767], ["N", 0.164, 0.1584, 0.5776], ["N", 0.3297, 0.4945, 0.5771], ["N", 0.5002, 0.8343, 0.5769], ["N", 0.5067, 0.3428, 0.5759], ["N", 0.669, 0.6695, 0.5774], ["N", 0.8346, 0.9988, 0.5775], ["N", 0.6685, 0.1778, 0.5745], ["N", 0.8369, 0.5037, 0.5766], ["N", 0.0101, 0.8336, 0.5775], ["N", 0.9967, 0.3292, 0.5809], ["Ga", 0.1651, 0.6661, 0.5368], ["Ga", 0.3355, 0.0009, 0.536], ["Ga", 0.1656, 0.1649, 0.5363], ["Ga", 0.333, 0.4986, 0.5361], ["Ga", 0.5004, 0.8341, 0.5359], ["Ga", 0.5016, 0.3352, 0.5354], ["Ga", 0.6668, 0.6669, 0.5363], ["Ga", 0.8336, 0.9994, 0.5362], ["Ga", 0.6662, 0.1679, 0.5347], ["Ga", 0.834, 0.5004, 0.5359], ["Ga", 0.002, 0.8338, 0.5365], ["Ga", 0.9997, 0.3332, 0.5374], ["N", 0.0, 0.5, 0.5224], ["N", 0.1667, 0.8333, 0.5224], ["N", 0.0, 0.0, 0.5224], ["N", 0.1667, 0.3333, 0.5224], ["N", 0.3333, 0.6667, 0.5224], ["N", 0.3333, 0.1667, 0.5224], ["N", 0.5, 0.5, 0.5224], ["N", 0.6667, 0.8333, 0.5224], ["N", 0.5, 0.0, 0.5224], ["N", 0.6667, 0.3333, 0.5224], ["N", 0.8333, 0.6667, 0.5224], ["N", 0.8333, 0.1667, 0.5224], ["Ga", 0.0, 0.5, 0.4812], ["Ga", 0.1667, 0.8333, 0.4812], ["Ga", 0.0, 0.0, 0.4812], ["Ga", 0.1667, 0.3333, 0.4812], ["Ga", 0.3333, 0.6667, 0.4812], ["Ga", 0.3333, 0.1667, 0.4812], ["Ga", 0.5, 0.5, 0.4812], ["Ga", 0.6667, 0.8333, 0.4812], ["Ga", 0.5, 0.0, 0.4812], ["Ga", 0.6667, 0.3333, 0.4812], ["Ga", 0.8333, 0.6667, 0.4812], ["Ga", 0.8333, 0.1667, 0.4812], ["N", 0.1667, 0.6667, 0.4678], ["N", 0.3333, 1.0, 0.4678], ["N", 0.1667, 0.1667, 0.4678], ["N", 0.3333, 0.5, 0.4678], ["N", 0.5, 0.8333, 0.4678], ["N", 0.5, 0.3333, 0.4678], ["N", 0.6667, 0.6667, 0.4678], ["N", 0.8333, 1.0, 0.4678], ["N", 0.6667, 0.1667, 0.4678], ["N", 0.8333, 0.5, 0.4678], ["N", 0.0, 0.8333, 0.4678], ["N", 1.0, 0.3333, 0.4678], ["Ga", 0.1667, 0.6667, 0.4266], ["Ga", 0.3333, 1.0, 0.4266], ["Ga", 0.1667, 0.1667, 0.4266], ["Ga", 0.3333, 0.5, 0.4266], ["Ga", 0.5, 0.8333, 0.4266], ["Ga", 0.5, 0.3333, 0.4266], ["Ga", 0.6667, 0.6667, 0.4266], ["Ga", 0.8333, 1.0, 0.4266], ["Ga", 0.6667, 0.1667, 0.4266], ["Ga", 0.8333, 0.5, 0.4266], ["Ga", 0.0, 0.8333, 0.4266], ["Ga", 1.0, 0.3333, 0.4266], ["N", 0.0, 0.5, 0.4131], ["N", 0.1667, 0.8333, 0.4131], ["N", 0.0, 0.0, 0.4131], ["N", 0.1667, 0.3333, 0.4131], ["N", 0.3333, 0.6667, 0.4131], ["N", 0.3333, 0.1667, 0.4131], ["N", 0.5, 0.5, 0.4131], ["N", 0.6667, 0.8333, 0.4131], ["N", 0.5, 0.0, 0.4131], ["N", 0.6667, 0.3333, 0.4131], ["N", 0.8333, 0.6667, 0.4131], ["N", 0.8333, 0.1667, 0.4131], ["Ga", 0.0, 0.5, 0.3719], ["Ga", 0.1667, 0.8333, 0.3719], ["Ga", 0.0, 0.0, 0.3719], ["Ga", 0.1667, 0.3333, 0.3719], ["Ga", 0.3333, 0.6667, 0.3719], ["Ga", 0.3333, 0.1667, 0.3719], ["Ga", 0.5, 0.5, 0.3719], ["Ga", 0.6667, 0.8333, 0.3719], ["Ga", 0.5, 0.0, 0.3719], ["Ga", 0.6667, 0.3333, 0.3719], ["Ga", 0.8333, 0.6667, 0.3719], ["Ga", 0.8333, 0.1667, 0.3719], ["N", 0.1667, 0.6667, 0.3584], ["N", 0.3333, 1.0, 0.3584], ["N", 0.1667, 0.1667, 0.3584], ["N", 0.3333, 0.5, 0.3584], ["N", 0.5, 0.8333, 0.3584], ["N", 0.5, 0.3333, 0.3584], ["N", 0.6667, 0.6667, 0.3584], ["N", 0.8333, 1.0, 0.3584], ["N", 0.6667, 0.1667, 0.3584], ["N", 0.8333, 0.5, 0.3584], ["N", 0.0, 0.8333, 0.3584], ["N", 1.0, 0.3333, 0.3584], ["H", 0.3333, 1.0, 0.337], ["H", 0.1667, 0.1667, 0.337], ["H", 0.3333, 0.5, 0.337], ["H", 0.5, 0.8333, 0.337], ["H", 0.6667, 0.6667, 0.337], ["H", 0.6667, 0.1667, 0.337], ["H", 0.8333, 0.5, 0.337], ["H", 0.0, 0.8333, 0.337], ["H", 1.0, 0.3333, 0.337], ["Ga", 0.9987, 0.5008, 0.9999], ["Ga", 0.1743, 0.8386, 0.9938], ["Ga", 0.0036, 0.0, 0.9994], ["Ga", 0.1706, 0.3374, 0.9997], ["Ga", 0.3413, 0.6697, 0.0004], ["Ga", 0.3365, 0.1658, 0.0], ["Ga", 0.5102, 0.5007, 0.0011], ["Ga", 0.6705, 0.8375, 0.0031], ["Ga", 0.5059, 0.002, 0.0014], ["Ga", 0.6679, 0.3305, 0.0038], ["Ga", 0.8366, 0.6728, 0.0024], ["Ga", 0.8344, 0.1644, 0.0039], ["N", 0.1688, 0.6674, 0.0114], ["N", 0.3344, 0.998, 0.0128], ["N", 0.1694, 0.1696, 0.0122], ["N", 0.3414, 0.5014, 0.0127], ["N", 0.5025, 0.8337, 0.0149], ["N", 0.5009, 0.331, 0.0143], ["N", 0.6687, 0.6695, 0.0149], ["N", 0.8397, 0.0012, 0.0158], ["N", 0.6713, 0.1678, 0.0163], ["N", 0.834, 0.503, 0.014], ["N", 0.0076, 0.8353, 0.0125], ["N", 0.0025, 0.3359, 0.0131], ["Ga", 0.1671, 0.6681, 0.0535], ["Ga", 0.3324, 0.9986, 0.0539], ["Ga", 0.1667, 0.1669, 0.0541], ["Ga", 0.3347, 0.5006, 0.0544], ["Ga", 0.5002, 0.8335, 0.0553], ["Ga", 0.4993, 0.3325, 0.0552], ["Ga", 0.6668, 0.667, 0.0555], ["Ga", 0.8346, 0.9998, 0.0558], ["Ga", 0.6666, 0.166, 0.0562], ["Ga", 0.8339, 0.5007, 0.0552], ["Ga", 0.0026, 0.8345, 0.054], ["Ga", 0.0007, 0.3343, 0.0547], ["N", 0.0, 0.5, 0.0681], ["N", 0.1667, 0.8333, 0.0681], ["N", 0.0, 0.0, 0.0681], ["N", 0.1667, 0.3333, 0.0681], ["N", 0.3333, 0.6667, 0.0681], ["N", 0.3333, 0.1667, 0.0681], ["N", 0.5, 0.5, 0.0681], ["N", 0.6667, 0.8333, 0.0681], ["N", 0.5, 0.0, 0.0681], ["N", 0.6667, 0.3333, 0.0681], ["N", 0.8333, 0.6667, 0.0681], ["N", 0.8333, 0.1667, 0.0681], ["Ga", 0.0, 0.5, 0.1093], ["Ga", 0.1667, 0.8333, 0.1093], ["Ga", 0.0, 0.0, 0.1093], ["Ga", 0.1667, 0.3333, 0.1093], ["Ga", 0.3333, 0.6667, 0.1093], ["Ga", 0.3333, 0.1667, 0.1093], ["Ga", 0.5, 0.5, 0.1093], ["Ga", 0.6667, 0.8333, 0.1093], ["Ga", 0.5, 0.0, 0.1093], ["Ga", 0.6667, 0.3333, 0.1093], ["Ga", 0.8333, 0.6667, 0.1093], ["Ga", 0.8333, 0.1667, 0.1093], ["N", 0.1667, 0.6667, 0.1228], ["N", 0.3333, 1.0, 0.1228], ["N", 0.1667, 0.1667, 0.1228], ["N", 0.3333, 0.5, 0.1228], ["N", 0.5, 0.8333, 0.1228], ["N", 0.5, 0.3333, 0.1228], ["N", 0.6667, 0.6667, 0.1228], ["N", 0.8333, 1.0, 0.1228], ["N", 0.6667, 0.1667, 0.1228], ["N", 0.8333, 0.5, 0.1228], ["N", 0.0, 0.8333, 0.1228], ["N", 1.0, 0.3333, 0.1228], ["Ga", 0.1667, 0.6667, 0.164], ["Ga", 0.3333, 1.0, 0.164], ["Ga", 0.1667, 0.1667, 0.164], ["Ga", 0.3333, 0.5, 0.164], ["Ga", 0.5, 0.8333, 0.164], ["Ga", 0.5, 0.3333, 0.164], ["Ga", 0.6667, 0.6667, 0.164], ["Ga", 0.8333, 1.0, 0.164], ["Ga", 0.6667, 0.1667, 0.164], ["Ga", 0.8333, 0.5, 0.164], ["Ga", 0.0, 0.8333, 0.164], ["Ga", 1.0, 0.3333, 0.164], ["N", 0.0, 0.5, 0.1775], ["N", 0.1667, 0.8333, 0.1775], ["N", 0.0, 0.0, 0.1775], ["N", 0.1667, 0.3333, 0.1775], ["N", 0.3333, 0.6667, 0.1775], ["N", 0.3333, 0.1667, 0.1775], ["N", 0.5, 0.5, 0.1775], ["N", 0.6667, 0.8333, 0.1775], ["N", 0.5, 0.0, 0.1775], ["N", 0.6667, 0.3333, 0.1775], ["N", 0.8333, 0.6667, 0.1775], ["N", 0.8333, 0.1667, 0.1775], ["Ga", 0.0, 0.5, 0.2187], ["Ga", 0.1667, 0.8333, 0.2187], ["Ga", 0.0, 0.0, 0.2187], ["Ga", 0.1667, 0.3333, 0.2187], ["Ga", 0.3333, 0.6667, 0.2187], ["Ga", 0.3333, 0.1667, 0.2187], ["Ga", 0.5, 0.5, 0.2187], ["Ga", 0.6667, 0.8333, 0.2187], ["Ga", 0.5, 0.0, 0.2187], ["Ga", 0.6667, 0.3333, 0.2187], ["Ga", 0.8333, 0.6667, 0.2187], ["Ga", 0.8333, 0.1667, 0.2187], ["N", 0.1667, 0.6667, 0.2321], ["N", 0.3333, 1.0, 0.2321], ["N", 0.1667, 0.1667, 0.2321], ["N", 0.3333, 0.5, 0.2321], ["N", 0.5, 0.8333, 0.2321], ["N", 0.5, 0.3333, 0.2321], ["N", 0.6667, 0.6667, 0.2321], ["N", 0.8333, 1.0, 0.2321], ["N", 0.6667, 0.1667, 0.2321], ["N", 0.8333, 0.5, 0.2321], ["N", 0.0, 0.8333, 0.2321], ["N", 1.0, 0.3333, 0.2321], ["H", 0.3333, 1.0, 0.2536], ["H", 0.1667, 0.1667, 0.2536], ["H", 0.3333, 0.5, 0.2536], ["H", 0.5, 0.8333, 0.2536], ["H", 0.6667, 0.6667, 0.2536], ["H", 0.6667, 0.1667, 0.2536], ["H", 0.8333, 0.5, 0.2536], ["H", 0.0, 0.8333, 0.2536], ["H", 1.0, 0.3333, 0.2536], ["O", 0.3191, 0.9594, 0.826], ["O", 0.2046, 0.5631, 0.9252], ["O", 0.3836, 0.245, 0.6246], ["O", 0.378, 0.3947, 0.7231], ["Al", 0.1473, 0.1091, 0.8811], ["P", 0.7059, 0.993, 0.8329], ["O", 0.7261, 0.8779, 0.824], ["O", 0.5569, 0.9698, 0.8322], ["O", 0.3492, 0.6567, 0.6274], ["O", 0.0306, 0.8124, 0.6621], ["O", 0.6663, 0.7887, 0.8833], ["P", 0.2182, 0.9935, 0.7655], ["O", 0.3978, 0.9921, 0.8779], ["Al", 0.9046, 0.6686, 0.8088], ["Al", 0.478, 0.0628, 0.8433], ["O", 0.7901, 0.4618, 0.6756], ["O", 0.5672, 0.2078, 0.6979], ["O", 0.3369, 0.432, 0.9234], ["O", 0.1651, 0.0083, 0.7966], ["O", 0.5821, 0.4952, 0.9649], ["P", 0.8152, 0.4014, 0.9446], ["O", 0.1971, 0.7489, 0.9562], ["O", 0.754, 0.612, 0.876], ["O", 0.7032, 0.8635, 0.9647], ["O", 0.5343, 0.5968, 0.7519], ["P", 0.8121, 0.3966, 0.6485], ["O", 0.3374, 0.0096, 0.6833], ["P", 0.255, 0.0642, 0.9427], ["Al", 0.8101, 0.9645, 0.8851], ["Al", 0.7037, 0.3706, 0.7073], ["Al", 0.7721, 0.7718, 0.707], ["O", 0.6816, 0.0585, 0.6189], ["O", 0.6592, 0.825, 0.7259], ["O", 0.2349, 0.4905, 0.6864], ["O", 0.4867, 0.7968, 0.7635], ["O", 0.2799, 0.2915, 0.8784], ["O", 0.3501, 0.1924, 0.9609], ["P", 0.332, 0.6462, 0.6887], ["P", 0.9282, 0.0844, 0.6977], ["P", 0.6538, 0.6475, 0.8873], ["O", 0.6606, 0.6489, 0.9227], ["O", 0.9651, 0.0254, 0.962], ["O", 0.8439, 0.0514, 0.6707], ["P", 0.5334, 0.4923, 0.7266], ["O", 0.6095, 0.0802, 0.7742], ["Al", 0.4618, 0.9426, 0.7572], ["O", 0.8284, 0.3551, 0.728], ["O", 0.7514, 0.3193, 0.7945], ["O", 0.809, 0.1264, 0.9642], ["O", 0.1896, 0.0925, 0.9179], ["O", 0.4915, 0.5352, 0.8826], ["O", 0.686, 0.3499, 0.6286], ["O", 0.2598, 0.8832, 0.627], ["O", 0.5613, 0.0065, 0.6732], ["P", 0.2656, 0.2299, 0.6441], ["O", 0.3883, 0.6932, 0.9615], ["O", 0.5829, 0.052, 0.9123], ["O", 0.9128, 0.9551, 0.7114], ["P", 0.4838, 0.6661, 0.6385], ["O", 0.4719, 0.6803, 0.6713], ["O", 0.0739, 0.8812, 0.7517], ["O", 0.599, 0.2463, 0.8378], ["O", 0.8626, 0.7746, 0.7857], ["O", 0.8752, 0.2302, 0.7662], ["P", 0.8991, 0.7949, 0.6474], ["O", 0.1757, 0.2862, 0.63], ["P", 0.1763, 0.9482, 0.8261], ["P", 0.186, 0.4074, 0.9305], ["P", 0.7493, 0.1843, 0.7861], ["Al", 0.244, 0.3446, 0.698], ["O", 0.0718, 0.3021, 0.9139], ["O", 0.7971, 0.0036, 0.9213], ["O", 0.5299, 0.0187, 0.9648], ["O", 0.9504, 0.4842, 0.9608], ["O", 0.0731, 0.3781, 0.7338], ["O", 0.8147, 0.2664, 0.6593], ["P", 0.8228, 0.9979, 0.9519], ["P", 0.6587, 0.3656, 0.8149], ["O", 0.7922, 0.13, 0.8119], ["O", 0.8286, 0.6948, 0.9634], ["O", 0.9243, 0.9197, 0.6281], ["O", 0.4748, 0.9796, 0.722], ["O", 0.1762, 0.3927, 0.9628], ["O", 0.4897, 0.3327, 0.909], ["P", 0.524, 0.7268, 0.7403], ["O", 0.9513, 0.4883, 0.6327], ["O", 0.37, 0.8086, 0.9151], ["O", 0.8568, 0.1494, 0.7179], ["O", 0.7944, 0.772, 0.6703], ["O", 0.7653, 0.0585, 0.862], ["O", 0.0546, 0.7967, 0.8283], ["O", 0.611, 0.5941, 0.703], ["O", 0.6167, 0.7986, 0.6298], ["P", 0.2889, 0.7066, 0.941], ["O", 0.6153, 0.419, 0.7334], ["O", 0.3482, 0.0078, 0.9291], ["O", 0.4939, 0.5377, 0.6303], ["O", 0.8024, 0.2936, 0.924], ["O", 0.176, 0.0749, 0.6505], ["O", 0.3946, 0.6645, 0.7202], ["Al", 0.2092, 0.9334, 0.6568], ["O", 0.7682, 0.5012, 0.9311], ["P", 0.4287, 0.9699, 0.9075], ["P", 0.4014, 0.3847, 0.8974], ["Al", 0.6669, 0.1358, 0.9441], ["O", 0.9749, 0.0019, 0.8826], ["O", 0.5508, 0.3758, 0.7992], ["P", 0.4824, 0.0498, 0.6937], ["O", 0.2776, 0.74, 0.684], ["O", 0.8478, 0.7059, 0.7331], ["O", 0.836, 0.6637, 0.6284], ["O", 0.0799, 0.1951, 0.6957], ["O", 0.3312, 0.3126, 0.6708], ["O", 0.1812, 0.0443, 0.8494], ["O", 0.303, 0.9188, 0.77], ["Al", 0.719, 0.0846, 0.6548], ["P", 0.706, 0.5865, 0.9461], ["O", 0.2838, 0.1252, 0.7504], ["P", 0.921, 0.2935, 0.7343], ["P", 0.9311, 0.7456, 0.76], ["O", 0.6928, 0.3041, 0.9653], ["O", 0.7855, 0.5069, 0.8248], ["O", 0.1572, 0.9536, 0.9639], ["O", 0.9633, 0.6384, 0.7742]]}, "structure_after_r2scan": {"lattice_angstrom": [[9.567, 5.524, 0.0], [-9.567, 5.524, 0.0], [0.0, 0.0, 47.51]], "sites_fractional": [["Ga", 0.9905, 0.4962, 0.5937], ["Ga", 0.1776, 0.8379, 0.5919], ["Ga", 0.9922, 0.9872, 0.5924], ["Ga", 0.1632, 0.3238, 0.5915], ["Ga", 0.3277, 0.6627, 0.5883], ["Ga", 0.3382, 0.17, 0.5886], ["Ga", 0.4974, 0.4996, 0.5911], ["Ga", 0.664, 0.8335, 0.5922], ["Ga", 0.5153, 0.0057, 0.5902], ["Ga", 0.6668, 0.3375, 0.5892], ["Ga", 0.8336, 0.6665, 0.5897], ["Ga", 0.8164, 0.1556, 0.5899], ["N", 0.1591, 0.6603, 0.5783], ["N", 0.3455, 0.0064, 0.577], ["N", 0.1604, 0.1558, 0.5774], ["N", 0.3272, 0.4923, 0.5768], ["N", 0.4976, 0.832, 0.5767], ["N", 0.5037, 0.3404, 0.576], ["N", 0.6655, 0.6678, 0.5776], ["N", 0.8315, 0.9964, 0.5775], ["N", 0.6663, 0.1753, 0.5742], ["N", 0.8339, 0.5016, 0.5765], ["N", 0.0057, 0.8313, 0.5775], ["N", 0.9938, 0.3275, 0.5805], ["Ga", 0.1644, 0.6656, 0.5367], ["Ga", 0.3355, 0.001, 0.5362], ["Ga", 0.165, 0.1645, 0.5364], ["Ga", 0.3328, 0.4983, 0.536], ["Ga", 0.5003, 0.8338, 0.5359], ["Ga", 0.5013, 0.3351, 0.5355], ["Ga", 0.6663, 0.6669, 0.5365], ["Ga", 0.8333, 0.999, 0.5363], ["Ga", 0.6661, 0.1677, 0.5346], ["Ga", 0.8338, 0.5003, 0.536], ["Ga", 0.0013, 0.8336, 0.5365], ["Ga", 0.9991, 0.333, 0.5374], ["N", 0.0, 0.5, 0.5224], ["N", 0.1667, 0.8333, 0.5224], ["N", 0.0, 0.0, 0.5224], ["N", 0.1667, 0.3333, 0.5224], ["N", 0.3333, 0.6667, 0.5224], ["N", 0.3333, 0.1667, 0.5224], ["N", 0.5, 0.5, 0.5224], ["N", 0.6667, 0.8333, 0.5224], ["N", 0.5, 0.0, 0.5224], ["N", 0.6667, 0.3333, 0.5224], ["N", 0.8333, 0.6667, 0.5224], ["N", 0.8333, 0.1667, 0.5224], ["Ga", 0.0, 0.5, 0.4812], ["Ga", 0.1667, 0.8333, 0.4812], ["Ga", 0.0, 0.0, 0.4812], ["Ga", 0.1667, 0.3333, 0.4812], ["Ga", 0.3333, 0.6667, 0.4812], ["Ga", 0.3333, 0.1667, 0.4812], ["Ga", 0.5, 0.5, 0.4812], ["Ga", 0.6667, 0.8333, 0.4812], ["Ga", 0.5, 0.0, 0.4812], ["Ga", 0.6667, 0.3333, 0.4812], ["Ga", 0.8333, 0.6667, 0.4812], ["Ga", 0.8333, 0.1667, 0.4812], ["N", 0.1667, 0.6667, 0.4678], ["N", 0.3333, 1.0, 0.4678], ["N", 0.1667, 0.1667, 0.4678], ["N", 0.3333, 0.5, 0.4678], ["N", 0.5, 0.8333, 0.4678], ["N", 0.5, 0.3333, 0.4678], ["N", 0.6667, 0.6667, 0.4678], ["N", 0.8333, 1.0, 0.4678], ["N", 0.6667, 0.1667, 0.4678], ["N", 0.8333, 0.5, 0.4678], ["N", 0.0, 0.8333, 0.4678], ["N", 1.0, 0.3333, 0.4678], ["Ga", 0.1667, 0.6667, 0.4266], ["Ga", 0.3333, 1.0, 0.4266], ["Ga", 0.1667, 0.1667, 0.4266], ["Ga", 0.3333, 0.5, 0.4266], ["Ga", 0.5, 0.8333, 0.4266], ["Ga", 0.5, 0.3333, 0.4266], ["Ga", 0.6667, 0.6667, 0.4266], ["Ga", 0.8333, 1.0, 0.4266], ["Ga", 0.6667, 0.1667, 0.4266], ["Ga", 0.8333, 0.5, 0.4266], ["Ga", 0.0, 0.8333, 0.4266], ["Ga", 1.0, 0.3333, 0.4266], ["N", 0.0, 0.5, 0.4131], ["N", 0.1667, 0.8333, 0.4131], ["N", 0.0, 0.0, 0.4131], ["N", 0.1667, 0.3333, 0.4131], ["N", 0.3333, 0.6667, 0.4131], ["N", 0.3333, 0.1667, 0.4131], ["N", 0.5, 0.5, 0.4131], ["N", 0.6667, 0.8333, 0.4131], ["N", 0.5, 0.0, 0.4131], ["N", 0.6667, 0.3333, 0.4131], ["N", 0.8333, 0.6667, 0.4131], ["N", 0.8333, 0.1667, 0.4131], ["Ga", 0.0, 0.5, 0.3719], ["Ga", 0.1667, 0.8333, 0.3719], ["Ga", 0.0, 0.0, 0.3719], ["Ga", 0.1667, 0.3333, 0.3719], ["Ga", 0.3333, 0.6667, 0.3719], ["Ga", 0.3333, 0.1667, 0.3719], ["Ga", 0.5, 0.5, 0.3719], ["Ga", 0.6667, 0.8333, 0.3719], ["Ga", 0.5, 0.0, 0.3719], ["Ga", 0.6667, 0.3333, 0.3719], ["Ga", 0.8333, 0.6667, 0.3719], ["Ga", 0.8333, 0.1667, 0.3719], ["N", 0.1667, 0.6667, 0.3584], ["N", 0.3333, 1.0, 0.3584], ["N", 0.1667, 0.1667, 0.3584], ["N", 0.3333, 0.5, 0.3584], ["N", 0.5, 0.8333, 0.3584], ["N", 0.5, 0.3333, 0.3584], ["N", 0.6667, 0.6667, 0.3584], ["N", 0.8333, 1.0, 0.3584], ["N", 0.6667, 0.1667, 0.3584], ["N", 0.8333, 0.5, 0.3584], ["N", 0.0, 0.8333, 0.3584], ["N", 1.0, 0.3333, 0.3584], ["H", 0.3333, 1.0, 0.337], ["H", 0.1667, 0.1667, 0.337], ["H", 0.3333, 0.5, 0.337], ["H", 0.5, 0.8333, 0.337], ["H", 0.6667, 0.6667, 0.337], ["H", 0.6667, 0.1667, 0.337], ["H", 0.8333, 0.5, 0.337], ["H", 0.0, 0.8333, 0.337], ["H", 1.0, 0.3333, 0.337], ["Ga", 0.9971, 0.5015, 0.9994], ["Ga", 0.1718, 0.8388, 0.9933], ["Ga", 0.0019, 0.0002, 0.9982], ["Ga", 0.1687, 0.3383, 0.9993], ["Ga", 0.3395, 0.6698, 0.0004], ["Ga", 0.3341, 0.1661, 0.9988], ["Ga", 0.5083, 0.5011, 0.0006], ["Ga", 0.6686, 0.8374, 0.0026], ["Ga", 0.503, 0.0022, 0.0008], ["Ga", 0.6665, 0.3309, 0.0037], ["Ga", 0.8345, 0.6728, 0.0018], ["Ga", 0.8323, 0.1643, 0.0035], ["N", 0.1672, 0.6675, 0.0114], ["N", 0.3318, 0.9988, 0.0124], ["N", 0.1674, 0.1698, 0.0116], ["N", 0.3398, 0.5015, 0.0126], ["N", 0.5013, 0.8349, 0.0147], ["N", 0.4987, 0.3308, 0.0137], ["N", 0.6671, 0.6695, 0.0146], ["N", 0.8383, 0.0014, 0.0154], ["N", 0.6693, 0.1677, 0.016], ["N", 0.8326, 0.5035, 0.0139], ["N", 0.0052, 0.8356, 0.0121], ["N", 0.0004, 0.3362, 0.0128], ["Ga", 0.1667, 0.668, 0.0534], ["Ga", 0.332, 0.9989, 0.0536], ["Ga", 0.1663, 0.1667, 0.0537], ["Ga", 0.3345, 0.5005, 0.0543], ["Ga", 0.5001, 0.8339, 0.0552], ["Ga", 0.4987, 0.3323, 0.0549], ["Ga", 0.6666, 0.667, 0.0554], ["Ga", 0.8345, 0.9999, 0.0556], ["Ga", 0.6663, 0.1658, 0.056], ["Ga", 0.8338, 0.501, 0.0551], ["Ga", 0.0023, 0.8346, 0.0537], ["Ga", 0.0004, 0.3343, 0.0546], ["N", 0.0, 0.5, 0.0681], ["N", 0.1667, 0.8333, 0.0681], ["N", 0.0, 0.0, 0.0681], ["N", 0.1667, 0.3333, 0.0681], ["N", 0.3333, 0.6667, 0.0681], ["N", 0.3333, 0.1667, 0.0681], ["N", 0.5, 0.5, 0.0681], ["N", 0.6667, 0.8333, 0.0681], ["N", 0.5, 0.0, 0.0681], ["N", 0.6667, 0.3333, 0.0681], ["N", 0.8333, 0.6667, 0.0681], ["N", 0.8333, 0.1667, 0.0681], ["Ga", 0.0, 0.5, 0.1093], ["Ga", 0.1667, 0.8333, 0.1093], ["Ga", 0.0, 0.0, 0.1093], ["Ga", 0.1667, 0.3333, 0.1093], ["Ga", 0.3333, 0.6667, 0.1093], ["Ga", 0.3333, 0.1667, 0.1093], ["Ga", 0.5, 0.5, 0.1093], ["Ga", 0.6667, 0.8333, 0.1093], ["Ga", 0.5, 0.0, 0.1093], ["Ga", 0.6667, 0.3333, 0.1093], ["Ga", 0.8333, 0.6667, 0.1093], ["Ga", 0.8333, 0.1667, 0.1093], ["N", 0.1667, 0.6667, 0.1228], ["N", 0.3333, 1.0, 0.1228], ["N", 0.1667, 0.1667, 0.1228], ["N", 0.3333, 0.5, 0.1228], ["N", 0.5, 0.8333, 0.1228], ["N", 0.5, 0.3333, 0.1228], ["N", 0.6667, 0.6667, 0.1228], ["N", 0.8333, 1.0, 0.1228], ["N", 0.6667, 0.1667, 0.1228], ["N", 0.8333, 0.5, 0.1228], ["N", 0.0, 0.8333, 0.1228], ["N", 1.0, 0.3333, 0.1228], ["Ga", 0.1667, 0.6667, 0.164], ["Ga", 0.3333, 1.0, 0.164], ["Ga", 0.1667, 0.1667, 0.164], ["Ga", 0.3333, 0.5, 0.164], ["Ga", 0.5, 0.8333, 0.164], ["Ga", 0.5, 0.3333, 0.164], ["Ga", 0.6667, 0.6667, 0.164], ["Ga", 0.8333, 1.0, 0.164], ["Ga", 0.6667, 0.1667, 0.164], ["Ga", 0.8333, 0.5, 0.164], ["Ga", 0.0, 0.8333, 0.164], ["Ga", 1.0, 0.3333, 0.164], ["N", 0.0, 0.5, 0.1775], ["N", 0.1667, 0.8333, 0.1775], ["N", 0.0, 0.0, 0.1775], ["N", 0.1667, 0.3333, 0.1775], ["N", 0.3333, 0.6667, 0.1775], ["N", 0.3333, 0.1667, 0.1775], ["N", 0.5, 0.5, 0.1775], ["N", 0.6667, 0.8333, 0.1775], ["N", 0.5, 0.0, 0.1775], ["N", 0.6667, 0.3333, 0.1775], ["N", 0.8333, 0.6667, 0.1775], ["N", 0.8333, 0.1667, 0.1775], ["Ga", 0.0, 0.5, 0.2187], ["Ga", 0.1667, 0.8333, 0.2187], ["Ga", 0.0, 0.0, 0.2187], ["Ga", 0.1667, 0.3333, 0.2187], ["Ga", 0.3333, 0.6667, 0.2187], ["Ga", 0.3333, 0.1667, 0.2187], ["Ga", 0.5, 0.5, 0.2187], ["Ga", 0.6667, 0.8333, 0.2187], ["Ga", 0.5, 0.0, 0.2187], ["Ga", 0.6667, 0.3333, 0.2187], ["Ga", 0.8333, 0.6667, 0.2187], ["Ga", 0.8333, 0.1667, 0.2187], ["N", 0.1667, 0.6667, 0.2321], ["N", 0.3333, 1.0, 0.2321], ["N", 0.1667, 0.1667, 0.2321], ["N", 0.3333, 0.5, 0.2321], ["N", 0.5, 0.8333, 0.2321], ["N", 0.5, 0.3333, 0.2321], ["N", 0.6667, 0.6667, 0.2321], ["N", 0.8333, 1.0, 0.2321], ["N", 0.6667, 0.1667, 0.2321], ["N", 0.8333, 0.5, 0.2321], ["N", 0.0, 0.8333, 0.2321], ["N", 1.0, 0.3333, 0.2321], ["H", 0.3333, 1.0, 0.2536], ["H", 0.1667, 0.1667, 0.2536], ["H", 0.3333, 0.5, 0.2536], ["H", 0.5, 0.8333, 0.2536], ["H", 0.6667, 0.6667, 0.2536], ["H", 0.6667, 0.1667, 0.2536], ["H", 0.8333, 0.5, 0.2536], ["H", 0.0, 0.8333, 0.2536], ["H", 1.0, 0.3333, 0.2536], ["O", 0.2872, 0.9256, 0.8265], ["O", 0.2045, 0.567, 0.925], ["O", 0.3756, 0.2457, 0.6244], ["O", 0.3578, 0.3781, 0.7227], ["Al", 0.1354, 0.1102, 0.88], ["P", 0.6885, 0.9927, 0.8325], ["O", 0.731, 0.891, 0.8254], ["O", 0.5349, 0.9521, 0.8282], ["O", 0.3385, 0.6495, 0.6267], ["O", 0.0151, 0.8088, 0.6625], ["O", 0.6549, 0.7924, 0.883], ["P", 0.1924, 0.9793, 0.7664], ["O", 0.3883, 0.9759, 0.877], ["Al", 0.8714, 0.6476, 0.8099], ["Al", 0.4511, 0.0373, 0.8415], ["O", 0.7761, 0.4496, 0.6753], ["O", 0.5527, 0.1961, 0.6973], ["O", 0.3293, 0.4299, 0.9228], ["O", 0.1419, 0.99, 0.7981], ["O", 0.574, 0.497, 0.9637], ["P", 0.8105, 0.405, 0.9442], ["O", 0.1979, 0.7518, 0.9562], ["O", 0.7446, 0.6202, 0.8737], ["O", 0.6961, 0.8639, 0.9642], ["O", 0.5126, 0.5815, 0.7511], ["P", 0.8016, 0.3852, 0.6485], ["O", 0.3207, 0.0021, 0.6824], ["P", 0.2416, 0.0596, 0.9415], ["Al", 0.7936, 0.9722, 0.8838], ["Al", 0.6878, 0.3593, 0.707], ["Al", 0.7503, 0.7538, 0.7071], ["O", 0.6772, 0.0529, 0.6184], ["O", 0.6326, 0.8062, 0.7239], ["O", 0.2156, 0.4728, 0.6846], ["O", 0.4632, 0.7815, 0.7621], ["O", 0.273, 0.2913, 0.8773], ["O", 0.3397, 0.188, 0.9593], ["P", 0.3103, 0.6285, 0.6879], ["P", 0.906, 0.0661, 0.6988], ["P", 0.6448, 0.6521, 0.8865], ["O", 0.658, 0.6527, 0.9218], ["O", 0.9576, 0.0272, 0.961], ["O", 0.8198, 0.0328, 0.6721], ["P", 0.5128, 0.4754, 0.7263], ["O", 0.6007, 0.0646, 0.7711], ["Al", 0.4441, 0.9309, 0.756], ["O", 0.8156, 0.3441, 0.7265], ["O", 0.7107, 0.3042, 0.7911], ["O", 0.8001, 0.127, 0.9639], ["O", 0.1729, 0.0866, 0.9171], ["O", 0.4826, 0.5371, 0.8821], ["O", 0.677, 0.3381, 0.6281], ["O", 0.2435, 0.872, 0.6269], ["O", 0.541, 0.9962, 0.6712], ["P", 0.2528, 0.223, 0.6434], ["O", 0.3874, 0.6926, 0.9617], ["O", 0.5745, 0.0628, 0.9119], ["O", 0.8907, 0.9363, 0.7122], ["P", 0.4717, 0.6591, 0.6387], ["O", 0.4539, 0.667, 0.6712], ["O", 0.0516, 0.8557, 0.7534], ["O", 0.5644, 0.2202, 0.8353], ["O", 0.8348, 0.7565, 0.7862], ["O", 0.8627, 0.2324, 0.7669], ["P", 0.8822, 0.7846, 0.6475], ["O", 0.1668, 0.2837, 0.6294], ["P", 0.1494, 0.9253, 0.8273], ["P", 0.1808, 0.4094, 0.9305], ["P", 0.729, 0.1782, 0.785], ["Al", 0.2199, 0.327, 0.6984], ["O", 0.0649, 0.3075, 0.9137], ["O", 0.7872, 0.0042, 0.9209], ["O", 0.5207, 0.0221, 0.964], ["O", 0.9453, 0.4895, 0.9604], ["O", 0.0581, 0.3624, 0.7324], ["O", 0.8042, 0.255, 0.6592], ["P", 0.8143, 0.9991, 0.9515], ["P", 0.6214, 0.3453, 0.8138], ["O", 0.7709, 0.133, 0.8123], ["O", 0.8225, 0.695, 0.9628], ["O", 0.9034, 0.9061, 0.6275], ["O", 0.4545, 0.9634, 0.7205], ["O", 0.1723, 0.3951, 0.9626], ["O", 0.4837, 0.3335, 0.9074], ["P", 0.4998, 0.7095, 0.7393], ["O", 0.9403, 0.4769, 0.6325], ["O", 0.3742, 0.8112, 0.9159], ["O", 0.8384, 0.1331, 0.7195], ["O", 0.7746, 0.757, 0.6702], ["O", 0.7282, 0.056, 0.8624], ["O", 0.0219, 0.7777, 0.8292], ["O", 0.5914, 0.5747, 0.7024], ["O", 0.6037, 0.7933, 0.6301], ["P", 0.2899, 0.7087, 0.9414], ["O", 0.5954, 0.4026, 0.7334], ["O", 0.3303, 0.0003, 0.9269], ["O", 0.4852, 0.5331, 0.63], ["O", 0.7982, 0.2975, 0.9237], ["O", 0.1613, 0.0651, 0.6463], ["O", 0.369, 0.6438, 0.7196], ["Al", 0.193, 0.9254, 0.6561], ["O", 0.7611, 0.5021, 0.9302], ["P", 0.4218, 0.9689, 0.9071], ["P", 0.3937, 0.3849, 0.8966], ["Al", 0.66, 0.1404, 0.9438], ["O", 0.9624, 0.0302, 0.879], ["O", 0.5124, 0.3582, 0.7993], ["P", 0.4649, 0.0385, 0.6927], ["O", 0.2563, 0.7219, 0.6825], ["O", 0.8247, 0.6883, 0.7338], ["O", 0.8264, 0.6546, 0.6284], ["O", 0.0575, 0.1749, 0.6951], ["O", 0.3093, 0.2942, 0.6713], ["O", 0.1634, 0.0244, 0.8509], ["O", 0.2917, 0.9199, 0.7694], ["Al", 0.7039, 0.0733, 0.6548], ["P", 0.6998, 0.588, 0.9454], ["O", 0.2406, 0.1083, 0.7509], ["P", 0.9058, 0.2819, 0.7344], ["P", 0.9044, 0.7253, 0.7612], ["O", 0.6876, 0.3076, 0.9649], ["O", 0.7485, 0.4837, 0.8246], ["O", 0.1457, 0.9495, 0.963], ["O", 0.9301, 0.6143, 0.7756]]}, "definitions": "The barrier for holes is the channel's valence edge less the insulator's, and that for electrons is the insulator's conduction edge less the channel's. By our own rule, the glass's valence edge passes over one filled level for every 20 anions, which in oxides usually puts it 0.2 to 0.7 eV under the highest, and with nitrogen can put it further. Its conduction edge passes over up to as many empty levels that are spread over fewer than ten atoms.", "run_times": ["r²SCAN and HSE06 on the channel's crystal (4 atoms): 11 s on 16 vCPUs (Intel Xeon).", "melt, quench and vibrations of the glass with PET-MAD, 6 runs (115 atoms): 2,138 to 3,183 s each on 4 vCPUs (AMD EPYC).", "r²SCAN relaxation of the glass in the DFT code, 6 runs (115 atoms): 130 to 1,609 s each on 16 vCPUs (AMD EPYC, Intel Xeon).", "levels of the glass in the DFT code, once with HSE06 and twice with dielectric-dependent PBE0, 6 runs (115 atoms): 221 to 770 s each on 16 vCPUs (AMD EPYC, Intel Xeon).", "melt and quench of the insulator on the channel with PET-MAD, 10 runs (292 atoms): 754 to 2,223 s each on 16 vCPUs (AMD EPYC, Intel Xeon).", "r²SCAN relaxation of the stack in the DFT code, 10 runs (382 atoms): 511 to 1,239 s each on 16 vCPUs (AMD EPYC, Intel Xeon)."]}